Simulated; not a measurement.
{"formula": "Sr2AuBi2", "space_group": "C2/m", "property": "relaxed structure and formation energy", "method": {"name": "r²SCAN+rVV10", "program": "dft"}, "notes": ["The values with spin–orbit coupling rest on a further run, with no atom moved. All the others leave it out.", "The hull is built from a list of measured and predicted phases of these elements, in the same method. Most of those were relaxed by a learned potential and then loosely by DFT, which in a few left the potential's cell as it was.", "In our tests the cohesive energies of 22 transition metals missed by 0.4 eV per atom on average, and a compound carries its elements' errors in proportion.", "Without spin–orbit coupling, which lowers free atoms of Tl, Pb, Bi and Po, the cohesive energy is too high.", "The states at the Fermi level are averaged over about 0.1 eV.", "A label such as Sr1 counts that element's sites, in the structure's order.", "The formation energy is relative to fcc Sr (ferromagnetic in r²SCAN+rVV10, unlike the real metal; the moments lower that metal by about 8 meV per Sr atom), fcc Au and rhombohedral Bi.", "Our list of phases has no other structure of this formula, so none was compared."], "values": {"formation_energy_eV_per_atom": -0.836, "energy_above_hull_meV_per_atom": 71, "cohesive_energy_eV_per_atom": 3.39, "band_gap_eV": 0.0, "states_at_fermi_level_per_eV_per_atom": 0.13, "unenhanced_sommerfeld_coefficient_mJ_per_K2_per_mol_of_atoms": 0.31, "density_g_per_cm3": 8.32, "volume_Å3_per_atom": 31.56, "magnetic_order": "none", "formation_energy_with_spin_orbit_eV_per_atom": -0.828, "band_gap_with_spin_orbit_eV": 0.0, "states_at_fermi_level_with_spin_orbit_per_eV_per_atom": 0.17, "dimensions_of_bonding": 3, "is_polar": false, "nearest_neighbours_Å": {"Au–Bi": 2.86, "Sr–Bi": 3.36}, "neighbours": {"Sr1": "6 Bi at 3.36 to 3.66 Å, 2 Au at 3.40 Å and 4 Sr (1 at 3.62, 1 at 4.17 and 2 at 4.21 Å)", "Sr2": "7 Bi at 3.37 to 3.77 Å, 3 Au (1 at 3.44 and 2 at 3.52 Å) and 3 Sr (1 at 4.17 and 2 at 4.21 Å) [1 more Au at 3.99 Å]", "Au": "4 Bi (2 at 2.86, 1 at 2.87 and 1 at 3.30 Å) and 5 Sr (2 at 3.40, 1 at 3.44 and 2 at 3.52 Å)", "Bi1": "3 Au (2 at 2.86 and 1 at 3.30 Å, the nearest two 112° apart), 1 Bi at 3.22 Å and 6 Sr (2 at 3.41, 2 at 3.66 and 2 at 3.77 Å)", "Bi2": "1 Au at 2.87 Å and 7 Sr at 3.36 to 3.58 Å"}, "lowest_mixture_of_other_formulas": [{"formula": "SrAuBi", "space_group": "P6_3/mmc", "share_of_atoms": 0.6, "formation_energy_eV_per_atom": -0.83}, {"formula": "Sr11Bi10", "space_group": "I4/mmm", "share_of_atoms": 0.323, "formation_energy_eV_per_atom": -1.06, "structure_is_from": "the Materials Project"}, {"formula": "Sr2Bi3", "space_group": "Pnna", "share_of_atoms": 0.077, "formation_energy_eV_per_atom": -0.855, "structure_is_from": "the Materials Project"}], "energy_above_that_mixture_meV_per_atom": 71}, "structure": {"cell": {"a": 12.065, "b": 4.743, "c": 12.311, "beta": 116.38}, "sites": [["Sr", "4i", 0.0505, 0, 0.3816], ["Sr", "4i", 0.3314, 0, 0.8301], ["Au", "4i", 0.3858, 0, 0.1745], ["Bi", "4i", 0.103, 0, 0.9503], ["Bi", "4i", 0.3262, 0, 0.3757]], "relaxed_in": "r²SCAN+rVV10", "before_relaxation": {"source": "a calculated one from the Alexandria database", "space_group": "C2/m", "cell": {"a": 12.252, "b": 4.786, "c": 12.607, "beta": 117.4}, "sites": [["Sr", "4i", 0.0485, 0, 0.38], ["Sr", "4i", 0.3346, 0, 0.8287], ["Au", "4i", 0.3788, 0, 0.175], ["Bi", "4i", 0.1068, 0, 0.9499], ["Bi", "4i", 0.3263, 0, 0.378]]}}, "notes_on_the_results": {"notes": ["DFT reaches this structure both by itself and after a learned potential has taken the relaxation's first steps. No distortion of lower symmetry was looked for, except any that an order of spins or orbitals brings, so the crystal may be unstable against one.", "No moments survive from a start with parallel spins.", "It has no gap, as the valence and conduction bands overlap, by at least 0.53 eV.", "With spin–orbit coupling it has no gap, as the valence and conduction bands overlap by at least 0.35 eV. Without it there is none, as they overlap by at least 0.53 eV. The two overlaps come from different k-points, so a change in them needn't all be the coupling's."], "on_the_method": {"known_error": "On compounds with a large volume per atom in our tests, it missed measured formation enthalpies by 0.06 eV per atom and volumes by 1.7% on average. Its competing phases and elements may have used any of our builds. Put on one zero, their energies agreed within 0.13 meV per atom in nine of ten, but about one magnetic run in fifty ended in another state."}}, "run_times": {"relaxation_and_ground_state": ["The learned potential PET-MAD, first guess at the structure, which DFT may not use (10 atoms): 10 s on 4 vCPUs (Intel Xeon).", "r²SCAN+rVV10 single point, 2 runs (10 atoms, 36 k-points, spin-polarised): 19 to 21 s each on 4 vCPUs (AMD EPYC).", "r²SCAN+rVV10 single point, 3 runs (10 atoms): from 7 s (120 k-points, light settings) to 18 s (384 k-points) on 16 vCPUs (AMD EPYC), summing to 36 s.", "r²SCAN+rVV10 relaxation, 2 runs (10 atoms): 13 s (64 k-points, 6 steps) and 23 s (135 k-points, 7 steps) on 16 vCPUs (AMD EPYC).", "r²SCAN+rVV10 single point with band energies, 3 runs (10 atoms, 180 k-points): from 13 s (bands at 48 k-points) to 25 s (bands at 218 k-points) on 16 vCPUs (AMD EPYC), summing to 53 s.", "r²SCAN+rVV10 single point with density of states (10 atoms, 64 k-points, 512-point k-mesh for the density of states): 20 s on 16 vCPUs (AMD EPYC).", "r²SCAN+rVV10+SOC single point with density of states (10 atoms, 64 k-points, 512-point k-mesh for the density of states): 43 s on 16 vCPUs (AMD EPYC).", "r²SCAN+rVV10+SOC single point with band energies (10 atoms, 64 k-points, bands at 13 k-points): 16 s on 16 vCPUs (AMD EPYC).", "Together these used 58 vCPU-minutes."]}}